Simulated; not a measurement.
{"formula": "Cu12ZnGe3", "space_group": "P4/mmm", "property": "relaxed structure and formation energy", "method": {"name": "r²SCAN", "program": "dft", "known_error": "On alloys and other crystals with few anions or none in our tests, it missed measured formation enthalpies by 0.05 eV per atom and volumes by 1.5% on average. Its competing phases and elements may have used any of our builds. Put on one zero, their energies agreed within 0.13 meV per atom in nine of ten, but about one magnetic run in fifty ended in another state."}, "notes": ["A learned potential took the relaxation's first steps, and DFT finished it. No distortion of lower symmetry was looked for, except any that an order of spins or orbitals brings, so the crystal may be unstable against one.", "The hull is built from a list of measured and predicted phases of these elements, in the same method. Most of those were relaxed by a learned potential and then loosely by DFT, which in a few left the potential's cell as it was.", "In our tests the cohesive energies of 22 transition metals missed by 0.4 eV per atom on average, and a compound carries its elements' errors in proportion.", "The states at the Fermi level are averaged over about 0.1 eV.", "A label such as Cu1 counts that element's sites, in the structure's order.", "The formation energy is relative to fcc Cu, hcp Zn and diamond Ge.", "Our list of phases has no other structure of this formula, so none was compared."], "structure": {"cell": {"a": 3.659, "c": 14.642}, "sites": [["Cu", "1a", 0, 0, 0], ["Cu", "1b", 0, 0, 0.5], ["Cu", "2g", 0, 0, 0.2489], ["Cu", "4i", 0, 0.5, 0.1235], ["Cu", "4i", 0, 0.5, 0.3736], ["Zn", "1c", 0.5, 0.5, 0], ["Ge", "1d", 0.5, 0.5, 0.5], ["Ge", "2h", 0.5, 0.5, 0.2477]], "relaxed_in": "r²SCAN", "before_relaxation": {"source": "a calculated one from the Alexandria database", "space_group": "P4/mmm", "cell": {"a": 3.734, "c": 14.642}, "sites": [["Cu", "1a", 0, 0, 0], ["Cu", "1b", 0, 0, 0.5], ["Cu", "2g", 0, 0, 0.2484], ["Cu", "4i", 0, 0.5, 0.1235], ["Cu", "4i", 0, 0.5, 0.3734], ["Zn", "1c", 0.5, 0.5, 0], ["Ge", "1d", 0.5, 0.5, 0.5], ["Ge", "2h", 0.5, 0.5, 0.2477]]}}, "values": {"formation_energy_eV_per_atom": 0.007, "energy_above_hull_meV_per_atom": 26, "cohesive_energy_eV_per_atom": 3.73, "band_gap_eV": 0.0, "states_at_fermi_level_per_eV_per_atom": 0.3, "unenhanced_sommerfeld_coefficient_mJ_per_K2_per_mol_of_atoms": 0.7, "density_g_per_cm3": 8.86, "volume_Å3_per_atom": 12.25, "magnetic_order": "none", "dimensions_of_bonding": 3, "is_polar": false, "nearest_neighbours_Å": {"Cu–Cu": 2.57, "Cu–Zn": 2.57, "Cu–Ge": 2.58}, "neighbours": {"Cu1": "8 Cu at 2.57 Å and 4 Zn at 2.59 Å [cuboctahedron]", "Cu2, Cu3 and Cu5": "4 Ge at 2.59 to 2.60 Å and 8 Cu at 2.58 to 2.60 Å [cuboctahedron]", "Cu4": "8 Cu (2 at 2.57 and 6 at 2.59 Å), 2 Zn at 2.57 Å and 2 Ge at 2.58 Å [cuboctahedron]", "Zn": "12 Cu (8 at 2.57 and 4 at 2.59 Å) [cuboctahedron]", "Ge1 and Ge2": "12 Cu at 2.58 to 2.60 Å [cuboctahedron]"}, "shortest_distances_of_other_pairs_Å": {"Zn–Ge": 3.63, "Zn–Zn": 3.66, "Ge–Ge": 3.66}, "lowest_mixture_of_other_formulas": [{"formula": "Cu", "share_of_atoms": 0.562}, {"formula": "Cu3Zn", "space_group": "Pm-3m", "share_of_atoms": 0.25, "formation_energy_eV_per_atom": -0.076, "structure_is_by_analogy": true}, {"formula": "Ge", "share_of_atoms": 0.188}], "energy_above_that_mixture_meV_per_atom": 26}, "notes_on_the_results": {"notes": ["The relaxed crystal is itself among the listed phases, one from Alexandria.", "No lower state came from starting with parallel or opposed spins."]}, "run_times": {"relaxation_and_ground_state": ["The learned potential PET-MAD, first guess at the structure, which DFT may not use (16 atoms): 17 s on 4 vCPUs (Intel Xeon).", "r²SCAN single point, 8 runs (16 atoms): from 12 s (50 k-points, spin-polarised) to 76 s (196 k-points, spin-polarised, light settings) on 4 vCPUs, summing to 3.5 min.", "r²SCAN single point, 5 runs: from 17 s (32 atoms, 100 k-points, spin-polarised, light settings) to 32 s (32 atoms, 128 k-points, spin-polarised, light settings) on 16 vCPUs (AMD EPYC), summing to 1.8 min.", "r²SCAN relaxation, 2 runs (16 atoms, 4 steps): 12 s (196 k-points) and 52 s (1,176 k-points) on 16 vCPUs (AMD EPYC).", "r²SCAN single point with band energies (16 atoms, 256 k-points, bands at 123 k-points): 32 s on 16 vCPUs (Intel Xeon).", "Together these used 69 vCPU-minutes."]}}